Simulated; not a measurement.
{"formula": "BaW2O6", "space_group": "C2/m", "property": "surface energy and band edges", "of": {"face": "(0 0 1)", "termination": "half a plane of Ba, with 3 O at 1.75 Å beneath it as cut"}, "method": {"name": "r²SCAN+U (U = 3 eV on W) on a slab, with HSE06 for the band edges that are marked so", "program": "dft", "known_error": "Magnets with a gap are untested, and on ten faces of other crystals ionisation energies were on average 0.8 eV too low in r²SCAN and 0.4 eV off in HSE06, and up to 1.7 and 1.1 too low. No slab in those tests had a U."}, "notes": ["Those differ slightly, which adds to the error of any difference between the runs, and can by itself fail a check.", "The slab was started in the crystal's magnetic order, and no other was tried at the face.", "The moments are sizes, for each element's outermost atoms, however deep those lie. Each is within a sphere whose radius is about 0.4 of its atom's shortest bond, so a change in that bond at the face changes the value by that alone.", "The cut leaves half of one plane on each side, and a face that ends in a whole plane can have very different values.", "The cut breaks 12.1 Ba–O (2.71 to 2.72 Å) bonds per nm², for the two new faces together.", "In the slab's middle, the orbitals that have a U started from the crystal's own filling. Near its faces they went on from a thinner slab's, which had started from that too. The free atoms were slightly shaken. The outer ions' other fillings weren't searched, and one may lie lower.", "The slab is bare and stoichiometric. A learned potential (PET-OMat) chose its cut and starting positions, from which r²SCAN+U relaxed it, with its middle held. A reconstruction may have been missed.", "The values leave out spin–orbit coupling.", "The remaining notes are on the crystal's structure and ground state.", "The gap in r²SCAN+U may be too narrow, but a U on Mo or W can also open a gap in a crystal that is really a metal.", "The magnetic orders were compared without spin–orbit coupling, which is strong on W, and can change which is lowest.", "r²SCAN+U can choose the wrong magnetic order, or give one to a crystal that really has none.", "A U can give moments to a compound with one d electron that really has none, as it does the metal SrVO₃, and VO₂, whose ions really pair."], "caution": "Some of these results are doubtful; see the notes after them.", "structure": {"cell": {"a": 5.131, "b": 9.695, "c": 5.674, "beta": 92.83}, "sites": [["Ba", "2a", 0, 0, 0], ["W", "4h", 0, 0.3424, 0.5], ["O", "4i", 0.3948, 0, 0.697], ["O", "8j", 0.1922, 0.1902, 0.3121]], "relaxed_in": "r²SCAN+U (U = 3 eV on W)", "starting_structure": "a calculated one from the Alexandria database", "slab": {"atoms": 54, "thickness_A": 17.0, "surface_cell": {"a": 5.48, "b": 9.1, "gamma": 85.7}}}, "values": {"surface_energy_J_per_m2": 0.72, "ionisation_energy_eV": 2.44, "electron_affinity_eV": 0.59, "ionisation_energy_hse06_eV": 2.2, "electron_affinity_hse06_eV": 0.4, "tensile_surface_stress_averaged_over_directions_N_per_m": -0.6, "outer_atoms_move_out_from_slab_middle_A": {"Ba": -0.45}, "moment_within_spheres_of_topmost_atoms_μB": {"W": 0.43}, "their_moment_within_spheres_in_the_crystal_μB": {"W": 0.45}}, "ground_state": {"method": "r²SCAN+U", "program": "dft", "energy_above_hull_meV_per_atom": 68, "magnetic_order": "ferromagnetic", "kind_of_order_is_decided_in_this_method": false}, "notes_on_the_results": {"notes": ["In HSE06 the crystal and the slab may have their open shells in different states, so its band edges are less sure.", "The remaining notes are on the crystal's structure and ground state.", "The magnetic order is undecided, since the lowest states are too close to rank with confidence.", "The gap depends on the order: in r²SCAN+U and on the same k-points, another state, with opposed spins and no net moment, has a gap that is 0.10 eV wider.", "A U works against bonds between atoms of Mo or W, and favours moments in their place. In this crystal, atoms of Mo or W have moments, and their polyhedra share edges or faces. Not all such neighbours really bond. But if these do, their moments, their couplings and the gap may be false, and a form with shorter bonds may be more stable. An oxide may also seem much more stable than it is: of 36 with such moments, the U lowered the energy above the hull in 28, and by over 100 meV per atom in 11."]}, "run_times": {"this_property": ["The learned potential PET-OMat, first guess at the structure, which DFT may not use (9 atoms): 7 s on 4 vCPUs (Intel Xeon).", "The learned potential PET-OMat, screening and relaxations of candidate slabs, 4 runs (at most 96 atoms): from 41 s (1 face) to 7.0 min (13 faces) on 16 vCPUs, summing to 11 min.", "r²SCAN+U relaxation in a fixed cell, 9 runs (spin-polarised): from 14 s (9 atoms, 84 k-points, 7 steps) to 2.2 min (45 atoms, 12 k-points, cell with vacuum, 8 steps) on 16 vCPUs (AMD EPYC), summing to 9.6 min.", "r²SCAN+U single point, 2 runs (9 atoms, 84 k-points, spin-polarised): 14 to 15 s each on 4 vCPUs (AMD EPYC).", "r²SCAN+U single point, 10 runs (spin-polarised): from 11 s (18 atoms, 60 k-points) to 70 s (54 atoms, 12 k-points, cell with vacuum) on 16 vCPUs (AMD EPYC), summing to 5.1 min.", "r²SCAN+U single point with band energies, 3 runs (12 k-points, spin-polarised, cell with vacuum): from 1.8 min (45 atoms, bands at 29 k-points) to 2.7 min (54 atoms, bands at 22 k-points) on 16 vCPUs (AMD EPYC), summing to 6.3 min.", "r²SCAN+U single point with band energies (9 atoms, 4×4×4 k-mesh, bands at 1 k-point, spin-polarised): 11 s on 4 vCPUs (AMD EPYC).", "HSE06 single point with band energies (9 atoms, 4×4×4 k-mesh, bands at 7 k-points, spin-polarised): 21 s on 16 vCPUs (AMD EPYC).", "PBEsol+U single point, 2 runs (9 atoms, 3×3×3 k-mesh, spin-polarised): 5 to 7 s each on 4 vCPUs.", "PBEsol+U search for the lowest filling of the orbitals (9 atoms, 3×3×3 k-mesh, spin-polarised, light settings): 59 s on 4 vCPUs (AMD EPYC 7R43).", "HSE06 single point with band energies (9 atoms, 4×4×4 k-mesh, bands at 7 k-points, spin-polarised): 95 s on 16 vCPUs (Intel Xeon).", "HSE06 single point, 3 runs (6 k-points, spin-polarised, cell with vacuum): from 9.3 min (27 atoms) to 39 min (36 atoms) on 16 vCPUs (AMD EPYC), summing to 62 min.", "Together these used 26 vCPU-hours.", "These runs were for 3 cuts of its faces together."]}}